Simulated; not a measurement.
{"formula": "Fr4HgAs2", "space_group": "R-3m", "property": "spin–orbit splittings at the band edges", "method": {"name": "r²SCAN with spin–orbit coupling", "program": "dft", "known_error": "In our tests on 11 semiconductors with no atom heavier than tellurium, r²SCAN's split-off energies were typically 5% under the measured ones (in Carrier and Wei, arXiv:cond-mat/0403409), while its gaps are usually too narrow, and its spin splittings have had only one test against measurement (Sakano et al., arXiv:1205.3005)."}, "notes": ["The bands, and so the gap, were made self-consistent with spin–orbit coupling, with no atom moved.", "The crystal has an inversion, which with time reversal keeps every level twofold, so no band's spins are split.", "Coordinates of k are in the reciprocal axes of the conventional cell.", "The remaining notes are on the crystal's structure and ground state.", "Nearly all the compounds of Fr from which the hull is built are copies of like elements' compounds, so a missing competing phase is likelier than usual."], "caution": "The crystal's structure or ground state is in some doubt; see the notes after the results.", "structure": {"cell": {"a": 6.319, "c": 29.293}, "sites": [["Fr", "6c", 0, 0, 0.2081], ["Fr", "6c", 0, 0, 0.3781], ["Hg", "3a", 0, 0, 0], ["As", "6c", 0, 0, 0.085]], "relaxed_in": "r²SCAN+rVV10", "starting_structure": "a guess, made by putting other elements into another crystal's structure, with its cell estimated from like compounds, by learned potentials and a fit to DFT's volumes"}, "values": {"r²SCAN_gap_without_the_coupling_eV": 0.56, "r²SCAN_gap_with_the_coupling_eV": 0.57, "valence_top_at": "zone-boundary point k = (0.5, 0, 0.5)", "conduction_bottom_at": "Γ", "valence_spin_splitting_meV": 0, "valence_spin_splitting_coefficient_α_eV_Å": 0, "conduction_spin_splitting_meV": 0, "conduction_spin_splitting_coefficient_α_eV_Å": 0}, "ground_state": {"method": "r²SCAN+rVV10", "program": "dft", "energy_above_hull_meV_per_atom": 0, "magnetic_order": "none"}, "notes_on_the_results": {"notes": ["Without the coupling, neither edge is a threefold level that lies clear of the other bands, so no split-off energy is given.", "The remaining notes are on the crystal's structure and ground state.", "In r²SCAN+rVV10, a gap as narrow as this crystal's is often half the real one, or less."]}, "run_times": {"this_property": ["r²SCAN single point, 2 runs (7 atoms): 7 s (32 k-points) and 19 s (108 k-points) on 4 vCPUs.", "r²SCAN single point with band energies, 2 runs (7 atoms, 108 k-points): 22 s (bands at 9 k-points) and 32 s (bands at 49 k-points) on 4 vCPUs (Intel Xeon).", "r²SCAN+SOC single point with band energies (7 atoms, 49 k-points, with a search for the band edges over many further k-points): 84 s on 16 vCPUs (AMD EPYC).", "Together these used 28 vCPU-minutes."]}}